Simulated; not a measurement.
{"formula": "LiNbO3", "space_group": "R3c", "property": "point defect", "of": {"defect": "Cr on Li's site"}, "method": {"name": "r²SCAN supercell at one k-point, searched from several starting structures in PBEsol, corrected for its size, and set against HSE06's band edges, with the energies of the states that are stable or nearly so from a larger supercell of 190 atoms", "program": "VASP 6.6.1, with our DFT code for the band edges and the permittivity, and pydefect 0.10.1 for the correction", "known_error": "Twenty-nine levels of Ti to Cu, nearly all in tetrahedral semiconductors, were 0.2 eV from measured ones on average, but both in gaps of over 3.5 eV were 0.8 too high; formation energies were 0.5 eV off for Schottky and Frenkel pairs, nearly all in halides, and a like calculation of neutral oxygen vacancies was 0.8 eV off; those tests had no larger supercell. This method failed a later check on 3d metals on a host atom's site, though it would have passed without the cases in Ge. It missed 8 of 35 measured levels, and we allowed at most a fifth. With each missed one put at a band edge, it was off by 19% of the gap on average, and a guess of mid-gap by 23%. That leaves out 10 more, which it hadn't been run for. Of the 19 in hosts other than Ge it missed 1, and was off by 10%, against that guess's 24%."}, "notes": ["Charges from +5 to +1 were calculated, in a supercell of 80 atoms whose images lie 10.3 Å apart. There, at one mean-value k-point, away from Γ, VASP relaxed 33 defect structures with PBEsol, and then, with r²SCAN, the best at each charge that the defect held. A relaxation stops, often at its first step in the second functional, once it is predicted to gain under 4 meV more in the first or 8 meV in the second, and that gain is counted. One that runs out of steps may have up to 50 meV left. The size correction (after Kumagai and Oba) uses a static permittivity of 24 to 39 by axis.", "The remaining notes are on the crystal's structure and ground state.", "In a wide-gap oxide of Ti, V, Nb, Ta, Mo or W, the gap in r²SCAN is typically 0 to 15% below the measured edge of absorption, by our tests."], "caution": "Some of these results are doubtful; see the notes after them.", "structure": {"cell": {"a": 5.137, "c": 13.885}, "sites": [["Li", "6a", 0, 0, 0], ["Nb", "6a", 0, 0, 0.2178], ["O", "18b", 0.0448, 0.3436, 0.2808]], "relaxed_in": "r²SCAN", "starting_structure": "a measured one from the Crystallography Open Database"}, "values": {"host_band_gap_eV": 5.03, "stable_charges": [5, 4, 3, 2, 1, 0], "further_charges_may_be_stable": true, "transition_levels": [{"charges": "+5/+4", "above_valence_band_eV": 1.32, "below_conduction_band_eV": 3.71}, {"charges": "+4/+3", "above_valence_band_eV": 1.45, "below_conduction_band_eV": 3.58}, {"charges": "+3/+2", "above_valence_band_eV": 1.89, "below_conduction_band_eV": 3.14}, {"charges": "+2/+1", "above_valence_band_eV": null, "below_conduction_band_eV": null}, {"charges": "+1/0", "above_valence_band_eV": null, "below_conduction_band_eV": null}], "formation_energy_with_fermi_level_at_valence_band_top_eV": {"+5": -12.41, "+4": -11.1, "+3": -9.64, "+2": -7.75, "+1": null, "0": null}, "formation_energy_with_fermi_level_in_mid_gap_eV": -2.72, "growth_for_these_energies": {"favours_the_defect": "most", "chemical_potentials_from_elements_at_0_K_eV": {"Cr": -0.76, "Li": -2.0}, "in_equilibrium_with": ["solid CrNbO₄ from Alexandria", "solid LiNbO₂ from the Materials Project"]}, "unpaired_electrons": {"+5": 0, "+4": 1, "+3": 2, "+2": 3, "+1": 2}, "capture_of_a_carrier": {"charge_before": 3, "captures": "electron", "zero_phonon_line_eV": 3.14, "relaxation_energy_eV": 0.99, "mean_phonon_energy_meV": 76, "huang_rhys_factor": 13.0, "classical_barrier_to_nonradiative_capture_eV": 1.17, "emission_peak_if_radiative_eV": 2.15, "emission_width_at_300_K_eV": 0.68}}, "ground_state": {"method": "r²SCAN", "program": "our DFT code", "energy_above_hull_meV_per_atom": 0, "magnetic_order": "none"}, "notes_on_the_results": {"notes": ["Aligned by the mean electrostatic potential, HSE06's valence-band top lies 0.72 eV below r²SCAN's, and its conduction-band bottom 0.37 eV above r²SCAN's, whose gap is 3.94 eV with the supercell's settings. Unless it is said below, a deep level stays put while those edges move, so its depth changes by that edge's shift.", "With r²SCAN, VASP also relaxed the states that are stable or nearly so in a larger supercell, of 190 atoms whose images lie 13.7 Å apart, and corrected them likewise. That changed their energies by +0.26 eV at +5, +0.07 eV at +4, −0.06 eV at +3, −0.04 eV at +2 and −0.04 eV at +1. The results include those changes, while the structures, the relaxation that follows a capture and any other state's energy are the first cell's. Counting from the valence-band top, the first cell alone gave (+5/+4) at 1.50 eV; (+4/+3) at 1.59 eV; (+3/+2) at 1.87 eV; (+2/+1) at 4.33 eV; (+1/0) not settled. Not all of that is settled. A still larger cell might move (+5/+4) and (+4/+3) by up to as much again, either way.", "The level (+1/0) isn't given: a further electron may well be held like the one before it, but this method can't show how deeply. It isn't known whether the defect can turn negative. It isn't clear whether one of its orbitals shifts with a band edge from r²SCAN to HSE06, which leaves its level (+2/+1) unsettled.", "At a charge of +3, with two unpaired electrons and 89% of the atoms' spin on one Cr, it has 6 O at 1.80 to 2.02 Å, where Li had 6 O at 2.05 to 2.24 Å. At a charge of +2, with three unpaired electrons and 96% of the atoms' spin on one Cr, it has 6 O at 1.99 Å, where Li had 6 O at 2.05 to 2.24 Å. At a charge of +4, with one unpaired electron and 79% of the atoms' spin on one Cr, it has 6 O at 1.68 to 2.03 Å, where Li had 6 O at 2.05 to 2.24 Å. At a charge of +1, with two unpaired electrons and 75% of the atoms' spin on one Cr, it has 6 O at 2.00 Å, where Li had 6 O at 2.05 to 2.24 Å, and lies 0.3 Å off the site. At a charge of +5, it has 6 O at 1.70 to 2.02 Å, where Li had 6 O at 2.05 to 2.24 Å.", "At a charge of +3 the defect can capture an electron from the conduction-band bottom, which frees 3.14 eV. The atoms then move, by 1.7 amu^½ Å in mass-weighted distance, and give 0.99 eV to phonons, so the emission peaks at 2.15 eV. Of that relaxation, 0.29 eV is the correction for the cell's size, mostly for the ions' polarisation beyond it. The motion and its forces are only those within the cell. By the forces that set off that motion, the phonons' mean energy is 76 meV, and so the Huang–Rhys factor is 13. That makes the band 0.64 eV wide at half its height in the cold, and 0.68 eV at 300 K. The two states' parabolas cross 1.2 eV up, which is the classical barrier to capture without light. Any error in HSE06's gap passes into these energies. Stiff modes rule the phonons' mean energy, so the Huang–Rhys factor is a lower bound. This isn't the light of a transition within Cr's own d or f shells, which wasn't calculated. The electron is taken from its band's edge, though by this method it first traps itself in this crystal, by 0.37 eV, which would lower the zero-phonon line by as much. In our tests in GaN, this method's emission peaks were 0.15 to 0.9 eV too low.", "At a charge of +3 at least one starting structure didn't settle, or rearranged the whole cell, and is left out. Where Cr has a partly filled d or f shell, its levels are less sure, since r²SCAN misplaces such a shell. At a charge of +5 the correction for the cell's size is 1.7 eV. It takes the charge as a point, and hasn't been tested here at so high a charge, so what rests on that state is less sure than usual.", "These numbers aren't settled, and are only for information. With the Fermi level at the valence-band top, the formation energy came out at −3.41 eV at a charge of +1 and 1.60 eV or less at 0. A bound isn't a run's energy, but that of the next charge with a weakly bound carrier added. Counted from the valence-band top, the runs put the level (+2/+1) at 4.33 eV.", "O₂ is taken as no richer than at 1000 K and 1 bar, and all else is at 0 K. With the Fermi level less than 3.87 eV above the valence-band top its energy is below zero, so it would form until it had pushed the Fermi level back.", "The size correction reaches 1.7 eV in the first supercell, so the energy at a charge of +5 is less sure. The charge +4 is stable by only 0.07 eV, which is within this method's error, so it may not be stable at all. Only the nearest neighbours are listed, so longer bonds may be left out. In such a compound of Nb, HSE06's gap may be too wide as well as too narrow, and the levels' depths err with it. The edges' error also passes into the formation energies of charged states, and of those with a shallow or localised carrier.", "The functionals r²SCAN, HSE06 and DD-RSH-CAM agree that this defect can turn positive (a donor level), but not on its charges: in r²SCAN and HSE06 it is stable at a charge of +5, +4, +3, +2, +1 and 0; in DD-RSH-CAM at +4, +3, +2, +1 and 0. A level counts here however deep it is, and needn't dope the crystal. Further charges may be stable in each. Of the levels that can be compared, (+3/+2) differs most: r²SCAN, HSE06 and DD-RSH-CAM put it 38%, 30% and 26% of the way up their gaps, and differ by 12% of the gap. Levels that aren't settled in r²SCAN, HSE06 or DD-RSH-CAM are left out of this comparison, and the functionals may differ more on those. These results aren't independent: each hybrid starts from r²SCAN's structures and spins and tries no other charge, and r²SCAN takes HSE06's band edges.", "Across a series of dopants on Li's site in this crystal, r²SCAN, HSE06 and DD-RSH-CAM mostly agree on the trend of the levels that all three give as values. Among 10 dopants, 13 pairs of those levels have the same charges and lie at least 5% of the gap apart in some functional, and all three put 11 of these pairs in the same order. That leaves out any level that one of them doesn't settle, on which they may agree less. On whether a dopant can turn positive, negative, both or neither anywhere in the gap, they agree for 7 of the 7 whose stable charges all three give."]}, "run_times": {"this_property": ["Our DFT code, r²SCAN single point (10 atoms, 108 k-points): 6 s on 4 vCPUs (AMD EPYC).", "Our DFT code, HSE06 single point with band energies (10 atoms, 4×4×4 k-mesh, bands at 5 k-points): 23 s on 16 vCPUs (AMD EPYC).", "Our DFT code, r²SCAN single point with band energies (10 atoms, 6×6×6 k-mesh, bands at 4 k-points): 8 s on 4 vCPUs (AMD EPYC).", "Our DFT code, r²SCAN DFPT Γ-point phonons, permittivity and Born charges with their ground state (10 atoms, 108 k-points, further k-points of its own for the field's response): 26 s on 4 vCPUs (AMD EPYC 9R45).", "pydefect, finite-size charge corrections, 45 runs: 2 to 3 s each on 4 vCPUs, summing to 99 s.", "Its runs, timed or not, include those on the perfect crystal, and any on an element, but not those behind its hull of competing phases."]}}